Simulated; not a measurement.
{"formula": "La2ScAlO6", "space_group": "P2_1/c", "property": "point defect", "of": {"defect": "Mg on Sc's site"}, "method": {"name": "DD-RSH-CAM supercell at one k-point, with the atoms held where r²SCAN left them after a search in PBEsol, and corrected for its size", "program": "VASP 6.6.1, with our DFT code for the band gap and the permittivities, and pydefect 0.10.1 for the correction", "known_error": "Four deep acceptors' levels were 0.4 to 1.2 eV deeper than measured."}, "notes": ["Charges from +1 to −1 were calculated, in a supercell of 80 atoms whose images lie 11.1 Å apart. There, at one mean-value k-point, away from Γ, VASP relaxed ten defect structures with PBEsol, and then, with r²SCAN, the best at each charge that the defect held. A relaxation stops, often at its first step in the second functional, once it is predicted to gain under 4 meV more in the first or 8 meV in the second, and that gain is counted. One that runs out of steps may have up to 50 meV left. The size correction (after Kumagai and Oba) uses a static permittivity of 26 to 30 by axis.", "VASP then ran DD-RSH-CAM on four of the defect's structures and on the perfect cell, with the atoms held. Those are the states that were stable in r²SCAN or might become so, and the hybrid hasn't tested any other charge. The valence-band top is the perfect cell's highest level, moved by r²SCAN's step from its k-point to the true top, and the gap of 6.9 eV is DD-RSH-CAM's by our DFT code. DD-RSH-CAM's share of exact exchange falls from 100% at short range to 22% at long range, which is the inverse of the crystal's electronic permittivity, and is half way between at 0.3 Å.", "This Mg has no valence electron left to give once the defect's charge is −1, so at +1 the further holes are on the host's atoms. Only the nearest neighbours are listed, so longer bonds may be left out.", "In our tests on nine oxides of Zn, Cd or main-group metals, DD-RSH-CAM's gap was always wider than the measured one, by 0.7 eV on average. So this gap may be too wide, and levels may lie nearer one edge or both than is given.", "The remaining notes are on the crystal's structure and ground state.", "The gap in r²SCAN is typically 20 to 30% too narrow, by our tests."], "caution": "Some of these results are doubtful; see the notes after them.", "values": {"host_band_gap_eV": 6.93, "stable_charges": [1, -1], "transition_levels": [{"charges": "+1/-1", "above_valence_band_eV": 1.4, "below_conduction_band_eV": 5.53}]}, "structure": {"cell": {"a": 5.555, "b": 5.548, "c": 9.593, "beta": 125.12}, "sites": [["La", "4e", 0.257, 0.0227, 0.7509], ["Sc", "2a", 0, 0, 0], ["Al", "2d", 0.5, 0, 0.5], ["O", "4e", 0.1869, 0.0118, 0.2605], ["O", "4e", 0.2743, 0.7136, 0.0391], ["O", "4e", 0.3273, 0.2322, 0.0394]], "relaxed_in": "r²SCAN", "starting_structure": "a calculated one from the Alexandria database"}, "ground_state": {"method": "r²SCAN", "program": "our DFT code", "energy_above_hull_meV_per_atom": 17, "magnetic_order": "none"}, "notes_on_the_results": {"notes": ["As the Fermi level rises through the gap, the defect's charge goes from +1 to −1. (+1/−1) lies 1.40 eV above the valence-band top and 5.53 eV below the conduction-band bottom. It takes more than one electron at once (negative U), and there the charge 0 lies 0.19 eV higher.", "Counting from the valence-band top, the study from r²SCAN's energies, in HSE06's gap of 5.9 eV, has (+1/0) unsettled at 0.33 eV; (0/−1) at 0.72 eV. That puts (0/−1) 5.19 eV below HSE06's conduction-band bottom. That study's energy at a charge of 0 isn't plain r²SCAN's, whose self-interaction tends to spread a carrier. The trapped hole's energy is taken from its orbital, as calculated in the same structure without that carrier.", "At a charge of −1, it has 6 O at 2.08 Å, where Sc had 6 O at 2.08 Å. At a charge of +1, it has 6 O at 1.93 to 2.11 Å, where Sc had 6 O at 2.08 Å, and one O atom has moved 1.1 Å off its site, and two O have formed a bond of 1.54 Å.", "At a charge of +1, DD-RSH-CAM leaves a force of 1.3 eV/Å, net of any in the perfect cell, on an atom, so that state might gain up to some tenths of an eV by relaxing. With self-interaction taken out, the study in r²SCAN traps a hole 0.72 eV from the valence-band top, at a charge of 0. Methods can differ by half an eV or more on such a carrier, even on one structure.", "Much of the conduction-band bottom lies on La, whose 4f levels r²SCAN misplaces, so the defect's levels are less sure than usual."]}, "run_times": {"this_property": ["Our DFT code, r²SCAN DFPT permittivity and Born charges with their ground state (20 atoms, 36 k-points, further k-points of its own for the field's response): 17 s on 16 vCPUs (AMD EPYC).", "Our DFT code, RPA@r²SCAN dielectric matrix at one q-point with its ground state (20 atoms, 2 k-points, 1,009 empty bands, 150 eV screening cutoff): 28 s on 16 vCPUs (Intel Xeon).", "Our DFT code, DD-RSH-CAM single point (20 atoms, 24 k-points): 37 s on 16 vCPUs (AMD EPYC).", "Our DFT code, DD-RSH-CAM's screened stand-in single point with band energies (20 atoms, 24 k-points, bands at 4 k-points): 59 s on 16 vCPUs (AMD EPYC).", "Our DFT code, r²SCAN single point (20 atoms, 36 k-points): 9 s on 4 vCPUs (Intel Xeon).", "Our DFT code, HSE06 single point with band energies (20 atoms, 24 k-points, bands at 4 k-points): 1.7 min on 16 vCPUs (AMD EPYC).", "Our DFT code, r²SCAN single point with band energies (20 atoms, 72 k-points, bands at 4 k-points): 17 s on 4 vCPUs (Intel Xeon).", "Our DFT code, r²SCAN DFPT Γ-point phonons, permittivity and Born charges with their ground state (20 atoms, 36 k-points, further k-points of its own for the field's response): 44 s on 16 vCPUs (AMD EPYC).", "pydefect, finite-size charge corrections, 17 runs: 2 to 4 s each on 4 vCPUs, summing to 43 s.", "Its runs, timed or not, include those on the perfect crystal, and the semilocal search for the defect's structures."]}}